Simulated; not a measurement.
{"formula": "NaHg2Br", "space_group": "Cmcm", "property": "relaxed structure and formation energy", "method": {"name": "r²SCAN+rVV10", "program": "dft", "known_error": "On layered crystals in our tests, it missed measured formation enthalpies by 0.08 eV per atom and volumes by 1.9% on average. Its competing phases and elements may have used any of our builds. Put on one zero, their energies agreed within 0.13 meV per atom in nine of ten, but about one magnetic run in fifty ended in another state."}, "notes": ["The values with spin–orbit coupling rest on a further run, with no atom moved. All the others leave it out.", "The hull is built from a list of measured and predicted phases of these elements, in the same method. Most of those were relaxed by a learned potential and then loosely by DFT, which in a few left the potential's cell as it was.", "The states at the Fermi level are averaged over about 0.1 eV.", "A label such as Hg1 counts that element's sites, in the structure's order.", "The formation energy is relative to bcc Na, solid Hg and solid Br₂.", "Our list of phases has no other structure of this formula, so none was compared."], "structure": {"cell": {"a": 4.197, "b": 25.038, "c": 4.099}, "sites": [["Na", "4c", 0, 0.1924, 0.25], ["Hg", "4c", 0, 0.5502, 0.25], ["Hg", "4c", 0, 0.9318, 0.25], ["Br", "4c", 0, 0.3097, 0.25]], "relaxed_in": "r²SCAN+rVV10", "before_relaxation": {"source": "a calculated one from the Alexandria database", "space_group": "P2_1/m", "cell": {"a": 4.143, "b": 4.119, "c": 16.146, "beta": 97.08}, "sites": [["Na", "2e", 0.2085, 0.25, 0.4122], ["Hg", "2e", 0.5443, 0.25, 0.0835], ["Hg", "2e", 0.9048, 0.25, 0.8098], ["Br", "2e", 0.297, 0.25, 0.5986]]}}, "values": {"formation_energy_eV_per_atom": -0.808, "energy_above_hull_meV_per_atom": 92, "cohesive_energy_eV_per_atom": 1.83, "band_gap_eV": 0.0, "states_at_fermi_level_per_eV_per_atom": 0.1, "unenhanced_sommerfeld_coefficient_mJ_per_K2_per_mol_of_atoms": 0.24, "density_g_per_cm3": 7.77, "volume_Å3_per_atom": 26.92, "magnetic_order": "none", "formation_energy_with_spin_orbit_eV_per_atom": -0.799, "band_gap_with_spin_orbit_eV": 0.0, "states_at_fermi_level_with_spin_orbit_per_eV_per_atom": 0.1, "dimensions_of_bonding": 2, "is_polar": false, "nearest_neighbours_Å": {"Na–Br": 2.93, "Hg–Hg": 2.97}, "neighbours": {"Na": "5 Br (4 at 2.93 and 1 at 2.94 Å) and 2 Hg at 3.72 Å [NaBr₅ square pyramid]", "Hg1": "6 Hg (4 at 2.97 and 2 at 3.24 Å)", "Hg2": "4 Hg at 2.97 Å and 2 Na at 3.72 Å [2 more Hg at 3.63 Å]", "Br": "5 Na (4 at 2.93 and 1 at 2.94 Å) [BrNa₅ square pyramid]"}, "lowest_mixture_of_other_formulas": [{"formula": "NaBr", "space_group": "Fm-3m", "share_of_atoms": 0.5, "formation_energy_eV_per_atom": -1.8, "structure_is_from": "the Materials Project"}, {"formula": "Hg", "share_of_atoms": 0.5}], "energy_above_that_mixture_meV_per_atom": 92}, "notes_on_the_results": {"notes": ["DFT reaches this structure both by itself and after a learned potential has taken the relaxation's first steps. No distortion of lower symmetry was looked for, except any that an order of spins or orbitals brings, so the crystal may be unstable against one.", "The crystal's relaxation began in space group P2_1/m with 8 atoms in the primitive cell, and ended within 0.03 Å of the higher symmetry of space group Cmcm.", "Through its 5 Br, Na shares edges with 8 Na, and corners with 4 Na (Na–Br–Na 178°). That count leaves out Hg.", "The strongest bonds, judged by their lengths, form layers, and the shortest contact between those is Hg–Br at 3.71 Å.", "No lower state came from starting with parallel spins."]}, "run_times": {"relaxation_and_ground_state": ["The learned potential PET-MAD, first guess at the structure, which DFT may not use (8 atoms): 14 s on 4 vCPUs (AMD EPYC).", "r²SCAN+rVV10 single point, 3 runs (8 atoms): from 28 s (40 k-points, spin-polarised) to 31 s (50 k-points, spin-polarised) on 4 vCPUs (Intel Xeon), summing to 87 s.", "r²SCAN+rVV10 single point, 2 runs (8 atoms, 168 k-points, spin-polarised, light settings): 8 s each on 16 vCPUs (Intel Xeon).", "r²SCAN+rVV10 relaxation, 5 runs (8 atoms): from 13 s (80 k-points, 2 steps) to 44 s (196 k-points, 12 steps) on 16 vCPUs (Intel Xeon), summing to 2.1 min.", "r²SCAN+rVV10 relaxation (8 atoms, 24 k-points, 11 steps): 19 s on 4 vCPUs (Intel Xeon).", "r²SCAN+rVV10 single point with band energies (8 atoms, 210 k-points, bands at 276 k-points): 16 s on 16 vCPUs (Intel Xeon).", "r²SCAN+rVV10 single point with density of states (8 atoms, 98 k-points, 784-point k-mesh for the density of states): 9 s on 16 vCPUs (Intel Xeon).", "r²SCAN+rVV10+SOC single point with density of states (8 atoms, 98 k-points, 784-point k-mesh for the density of states): 30 s on 16 vCPUs (Intel Xeon).", "Together these used 60 vCPU-minutes."]}}